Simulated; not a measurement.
{"formula": "TaCl4", "space_group": "C2/m", "property": "relaxed structure and ground state", "method": {"name": "PBE0", "program": "dft", "in_general": "The crystal is relaxed with density functional theory in a plane-wave PAW code, using PBE0, a hybrid functional with a quarter of exact exchange, with spin. DFT starts from a learned potential's guess (PET-MAD or PET-OMat) where that lies near the starting structure, and from the starting structure too where the guess goes far. A few collinear magnetic orders are tried wherever a moment survives, and the relaxation keeps the starting symmetry unless such an order lowers it. All this is at 0 K, for perfectly ordered crystals, without zero-point energy, spin–orbit coupling, a Hubbard U or long-range dispersion forces. Here r²SCAN relaxes each crystal first and searches its magnetic orders. PBE0 then relaxes it again on a coarser k-mesh, and its energy is corrected to the usual mesh by the change that r²SCAN shows between the two. In HSE06, where we tested it, that leaves an error of about 2 meV per atom in an insulator, and up to 20 in a metal. Where both functionals give a crystal no moments and a gap of over 0.15 eV, and r²SCAN shows that the coarser mesh displaces its structure, that is corrected in the same way.", "caveats": ["Here k is in the reciprocal axes of the conventional cell. PBE0 is meant for wide gaps. In our tests, those that it put under 5 eV were 0.5 eV too wide on average, though ZnO's and AgCl's were a little too narrow."]}, "caution": "Some of these results are doubtful; see the notes after them.", "values": {"volume_Å3_per_atom": 30.7, "density_g_per_cm3": 3.49, "formation_energy_eV_per_atom": -1.456, "band_gap_eV": 3.04, "least_direct_gap_eV": 3.04, "magnetic_order": "none"}, "structure": {"cell": {"a": 13.517, "b": 6.782, "c": 8.804, "beta": 130.47}, "sites": [["Ta", "4g", 0, 0.2177, 0], ["Cl", "4i", 0.1864, 0, 0.1837], ["Cl", "4i", 0.3393, 0, 0.8417], ["Cl", "8j", 0.0021, 0.2442, 0.2622]], "relaxed_in": "PBE0", "starting_structure": "a measured one from the Crystallography Open Database", "before_relaxation": {"space_group": "C2/m", "cell": {"a": 11.898, "b": 6.775, "c": 8.145, "beta": 131.53}, "sites": [["Ta", "4g", 0, 0.2203, 0], ["Cl", "4i", 0.2129, 0, 0.1855], ["Cl", "4i", 0.3129, 0, 0.8363], ["Cl", "8j", 0.023, 0.2438, 0.3017]]}}, "measured": ["Measured at an unlisted temperature: a = 11.898 Å, b = 6.775 Å, c = 8.145 Å and β = 131.53° (Zeitschrift für Kristallographie 211, 818, 1996; COD 8103875). The relaxed volume is 24.9% larger. In the measured cell, the relaxed fractional coordinates put the farthest atom 0.31 Å from its measured place."], "notes_on_the_results": {"notes": ["Relaxed TaCl₄: space group C2/m, which is within 0.1 Å of space group Immm, 10 atoms in the primitive cell, 30.70 Å³ per atom, 3.49 g/cm³", "Neighbours: Ta has 6 Cl (2 at 2.30, 2 at 2.42 and 2 at 2.53 Å) and 1 Ta at 2.95 Å [TaCl₆ octahedron, uneven bonds, angles 82 to 105°]. Cl1 has 2 Ta at 2.42 Å (75° apart). Cl2 has 2 Ta at 2.53 Å (98° apart). Cl3 has 1 Ta at 2.30 Å.", "The strongest bonds, judged by their lengths, form chains, and the shortest contact between those is Cl–Cl at 4.22 Å.", "Formation energy: −1.456 eV per atom, from bcc Ta (space group Im-3m) and Cl₂ molecules.", "Magnetism: no moments.", "r²SCAN had relaxed the crystal to 26.20 Å³ per atom.", "Band gap (PBE0): 3.04 eV, direct, at Γ. The valence bands are as high at the zone-boundary point k = (0, 0, 0.5), to within 0.01 eV. On this structure r²SCAN's gap is 1.55 eV, and direct. Here k is in the reciprocal axes of the conventional cell. PBE0 is meant for wide gaps. In our tests, those that it put under 5 eV were 0.5 eV too wide on average, though ZnO's and AgCl's were a little too narrow."], "on_the_method": {"caveats": ["Its layers, chains or molecules are all but unbound in this functional, so its volume probably depends on where the relaxation stopped."]}}, "run_times": {"this_calculation": ["r²SCAN single point, 2 runs (10 atoms): 4 s (3×3×3 k-mesh) and 10 s (45 k-points, spin-polarised) on 4 vCPUs (Intel Xeon).", "r²SCAN single point (10 atoms, 192 k-points): 7 s on 16 vCPUs (Intel Xeon).", "r²SCAN relaxation (10 atoms, 45 k-points, 9 steps): 19 s on 4 vCPUs (Intel Xeon).", "r²SCAN relaxation (10 atoms, 144 k-points, 2 steps): 12 s on 16 vCPUs (Intel Xeon).", "PBE0 relaxation, 2 runs (10 atoms, 3×3×3 k-mesh): 48 s (2 steps) and 2.5 min (12 steps) on 16 vCPUs (Intel Xeon).", "r²SCAN single point with band energies (10 atoms, 36 k-points, bands at 76 k-points): 6 s on 16 vCPUs (Intel Xeon).", "r²SCAN single point with band energies (10 atoms, 36 k-points, bands at 35 k-points): 7 s on 4 vCPUs (Intel Xeon).", "PBE0 single point with band energies (10 atoms, 36 k-points, bands at 3 k-points): 26 s on 16 vCPUs (Intel Xeon).", "Together these used 69 vCPU-minutes."]}}